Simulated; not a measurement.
{"formula": "Y3Ga5O12", "space_group": "Ia-3d", "property": "the elastic constants, and the bulk, shear and Young's moduli, in a hybrid", "method": {"name": "small strains in a hybrid, starting from the crystal as relaxed in B3LYP", "program": "dft", "run_in": "B3LYP", "as_run": ["The DFT code strained the relaxed crystal in B3LYP. Its stresses are corrected for a coarse k-mesh by runs of r²SCAN."], "in_general": "The crystal is strained slightly along each independent direction, in the hybrid that relaxed it and its own magnetic order. Each cell's atoms are relaxed on a coarse k-mesh, and r²SCAN's change of stress on a fine one corrects for that, except in a magnetic or correlated insulator, or where a strain nearly closes r²SCAN's gap. The moduli are Hill's means at 0 K. The DFT code relaxes the crystal and each strained cell's atoms, and gives the stresses. Our own scripts combine them and fit the constants."}, "notes": ["The DFT code strained the relaxed crystal in B3LYP. Its stresses are corrected for a coarse k-mesh by runs of r²SCAN."], "values": {"bulk_modulus_in_GPa": 164, "shear_modulus_in_GPa": 88, "Young's_modulus_in_GPa": 224}, "structure": {"cell": {"a": 12.385}, "sites": [["Y", "24c", 0.125, 0, 0.25], ["Ga", "16a", 0, 0, 0], ["Ga", "24d", 0.375, 0, 0.25], ["O", "96h", 0.0273, 0.0546, 0.6504]], "relaxed_in": "B3LYP", "starting_structure": "a measured one from the Crystallography Open Database"}, "notes_on_the_results": {"notes": ["Elastic constants in GPa (atoms relaxed under strains of about 1%): C₁₁ = 272, C₁₂ = 110, C₄₄ = 93.5.", "A polycrystal, by Hill's mean: bulk modulus 164 GPa, shear modulus 88.3 GPa, Young's modulus 224 GPa, Poisson's ratio 0.27.", "Held at the hybrid's lattice and not its own, and with its atoms relaxed, r²SCAN gives a bulk modulus of 156 GPa and a shear modulus of 86.4 GPa."]}, "run_times": {"this_calculation": ["r²SCAN relaxation in a fixed cell for the elastic constants, 3 runs (80 atoms, 3×3×3 k-mesh): from 42 s (5 steps) to 58 s (4 steps) on 16 vCPUs, summing to 2.5 min.", "B3LYP relaxation in a fixed cell for the elastic constants, 2 runs (80 atoms, 2 k-points, 3 steps): 48 to 51 s each on 16 vCPUs (Intel Xeon).", "r²SCAN single point for the elastic constants, 2 runs (80 atoms, 2 k-points): 14 s each on 4 vCPUs (AMD EPYC).", "r²SCAN single point for the elastic constants, 2 runs (80 atoms, 3×3×3 k-mesh): 14 to 25 s each on 16 vCPUs (AMD EPYC).", "Together these used 78 vCPU-minutes."]}}